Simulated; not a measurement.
{"formula": "Tl2CdSnSe4", "space_group": "I-42m", "property": "the gap and the moments in HISS, a hybrid with two range separations", "method": {"name": "a middle-range hybrid, starting from the crystal as relaxed in r²SCAN+rVV10", "program": "dft", "run_in": "HISS", "in_general": "HISS has exact exchange only at middle range (Lucero et al., 2012). Spin–orbit coupling and zero-point motion are left out. Allowing for those, in our tests it usually beat HSE06 in main-group semiconductors above 1.5 eV (tetrahedral ones mostly within 0.3), copper and silver halides, and wide-gap ionic crystals, though there it stays too narrow. Narrower gaps were too wide, and transition-metal oxides' by up to 3 eV. The DFT code gives the levels and the moments, and our own scripts find the band edges among them.", "caveats": ["Spin–orbit coupling, which is left out, may narrow this gap. In our tests on 202 insulators with thallium, pooled over methods from PBE and r²SCAN to hybrids and G₀W₀, it took 0.15 eV off the gap in the median, and up to 1.0.", "The authors of HISS fitted its three parameters partly to the band gaps of a small set of solids, and this crystal may have been among them."]}, "notes": ["The DFT code calculated the crystal as relaxed in r²SCAN+rVV10, with no atom moved, in HISS, which has exact exchange only at middle range, on PBE: at most 36%, where two electrons are 0.8 Å apart, and none where they meet or are far apart."], "values": {"band_gap_by_HISS_in_eV": 1.25, "excess_of_the_least_direct_gap_over_the_band_gap_by_HISS_in_eV": 0}, "structure": {"cell": {"a": 8.045, "c": 6.885}, "sites": [["Tl", "4c", 0, 0.5, 0], ["Cd", "2a", 0, 0, 0], ["Sn", "2b", 0, 0, 0.5], ["Se", "8i", 0.1739, 0.1739, 0.2655]], "relaxed_in": "r²SCAN+rVV10", "starting_structure": "a calculated one, made by putting other elements into a structure from the Materials Project or the Crystallography Open Database and relaxing it with the learned potential PET-OMat"}, "notes_on_the_results": {"notes": ["Band gap (HISS): 1.25 eV, direct, at the zone-boundary point k = (1, 0, 0). Spin–orbit coupling, which is left out, may narrow this gap. In our tests on 202 insulators with thallium, pooled over methods from PBE and r²SCAN to hybrids and G₀W₀, it took 0.15 eV off the gap in the median, and up to 1.0. r²SCAN+rVV10's own gap is 0.92 eV, and direct. Here k is in the reciprocal axes of the conventional cell."]}, "run_times": {"this_calculation": ["HISS single point with band energies (8 atoms, 4×4×4 k-mesh, bands at 2 k-points): 79 s on 16 vCPUs (AMD EPYC)."]}}